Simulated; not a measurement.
{"formula": "Sr2PtP2", "space_group": "C2/m", "property": "relaxed structure and formation energy", "method": {"name": "r²SCAN", "program": "our DFT code", "known_error": "On compounds other than oxides and halides in our tests, it missed measured formation enthalpies by 0.06 eV per atom and volumes by 1.6% on average. Its competing phases and elements may have used any of our builds. Put on one zero, their energies agreed within 0.13 meV per atom in nine of ten, but about one magnetic run in fifty ended in another state."}, "notes": ["A learned potential took the relaxation's first steps, and DFT finished it. No distortion of lower symmetry was looked for, except any that an order of spins or orbitals brings, so the crystal may be unstable against one.", "The values with spin–orbit coupling rest on a further run, with no atom moved. All the others leave it out. In our tests on six compounds, our DFT code and VASP differed by 0.01 eV per atom on average in the coupling's effect on the formation energy.", "The hull is built from a list of measured and predicted phases of these elements, in the same method. Most of those were relaxed by a learned potential and then loosely by DFT, which in a few left the potential's cell as it was.", "In our tests the cohesive energies of 22 transition metals missed by 0.4 eV per atom on average, and a compound carries its elements' errors in proportion.", "The states at the Fermi level are averaged over about 0.1 eV.", "A label such as Sr1 counts that element's sites, in the structure's order.", "The formation energy is relative to fcc Sr (ferromagnetic in r²SCAN, unlike the real metal; the moments lower that metal by about 8 meV per Sr atom), fcc Pt and black P (measured enthalpies usually start from red P or else from white P, which lies higher).", "Our list of phases has no other structure of this formula, so none was compared."], "structure": {"cell": {"a": 11.399, "b": 4.088, "c": 10.798, "beta": 108.96}, "sites": [["Sr", "4i", 0.0876, 0, 0.4028], ["Sr", "4i", 0.2986, 0, 0.8563], ["Pt", "4i", 0.4305, 0, 0.1748], ["P", "4i", 0.0363, 0, 0.9141], ["P", "4i", 0.3458, 0, 0.3523]], "relaxed_in": "r²SCAN", "before_relaxation": {"source": "a calculated one from the Alexandria database", "space_group": "C2/m", "cell": {"a": 11.483, "b": 4.091, "c": 10.845, "beta": 108.92}, "sites": [["Sr", "4i", 0.0888, 0, 0.4026], ["Sr", "4i", 0.2997, 0, 0.8571], ["Pt", "4i", 0.4303, 0, 0.178], ["P", "4i", 0.038, 0, 0.9152], ["P", "4i", 0.3456, 0, 0.3535]]}}, "values": {"formation_energy_eV_per_atom": -1.209, "energy_above_hull_meV_per_atom": 48, "cohesive_energy_eV_per_atom": 4.42, "band_gap_eV": 0.0, "states_at_fermi_level_per_eV_per_atom": 0.28, "unenhanced_sommerfeld_coefficient_mJ_per_K2_per_mol_of_atoms": 0.66, "density_g_per_cm3": 6.03, "volume_Å3_per_atom": 23.8, "magnetic_order": "none", "formation_energy_with_spin_orbit_eV_per_atom": -1.198, "band_gap_with_spin_orbit_eV": 0.0, "states_at_fermi_level_with_spin_orbit_per_eV_per_atom": 0.29, "dimensions_of_bonding": 3, "is_polar": false, "nearest_neighbours_Å": {"P–P": 2.26, "Pt–P": 2.34, "Sr–P": 3.09}, "neighbours": {"Sr1": "6 P at 3.16 to 3.33 Å, 2 Pt at 3.25 Å and 1 Sr at 3.33 Å [distorted SrP₆ trigonal prism]", "Sr2": "7 P (2 at 3.09, 1 at 3.25 and 4 at 3.29 Å) and 4 Pt (1 at 3.21, 2 at 3.25 and 1 at 3.28 Å)", "Pt": "3 P (2 at 2.34 and 1 at 2.41 Å) [PtP₃ trigonal plane]", "P1": "1 P at 2.26 Å, 2 Pt at 2.34 Å and 6 Sr (2 at 3.25 and 4 at 3.29 Å)", "P2": "1 Pt at 2.41 Å and 7 Sr at 3.09 to 3.33 Å"}, "lowest_mixture_of_other_formulas": [{"formula": "SrPtP", "space_group": "P2_13", "share_of_atoms": 0.6, "formation_energy_eV_per_atom": -1.261, "structure_is_by_analogy": true}, {"formula": "SrP", "space_group": "P-62m", "share_of_atoms": 0.4, "formation_energy_eV_per_atom": -1.251, "structure_is_from": "the Materials Project"}], "energy_above_that_mixture_meV_per_atom": 48}, "notes_on_the_results": {"notes": ["Through its 6 P, Sr1 shares faces with 2 Sr, edges with 9 Sr and 2 Pt, and corners with 10 Sr (Sr–P–Sr 138 to 161°) and 3 Pt. Through its 7 P, Sr2 shares faces with 4 Sr, edges with 7 Sr and 4 Pt, and corners with 10 Sr and 4 Pt. Through its 3 P, Pt shares edges with 6 Sr, and corners with 7 Sr and 2 Pt (Pt–P–Pt 122°).", "No moments survive from a start with parallel spins.", "Its electrons could fill whole bands, but these overlap the next by at least 1.30 eV."]}, "run_times": {"relaxation_and_ground_state": ["The learned potential PET-MAD, first guess at the structure, which DFT may not use (10 atoms): 15 s on 4 vCPUs (AMD EPYC).", "Our DFT code, r²SCAN single point, 2 runs (10 atoms): 10 s (162 k-points, light settings) and 20 s (48 k-points, spin-polarised) on 4 vCPUs (AMD EPYC).", "Our DFT code, r²SCAN single point, 2 runs (10 atoms): 10 s (162 k-points, spin-polarised, light settings) and 11 s (400 k-points) on 16 vCPUs (AMD EPYC).", "Our DFT code, r²SCAN relaxation, 2 runs (10 atoms): 13 s (180 k-points, 7 steps) and 23 s (400 k-points, 5 steps) on 16 vCPUs (AMD EPYC).", "Our DFT code, r²SCAN single point with band energies (10 atoms, 180 k-points, bands at 277 k-points): 15 s on 16 vCPUs (AMD EPYC).", "Our DFT code, r²SCAN single point with density of states (10 atoms, 108 k-points, 864-point k-mesh for the density of states): 13 s on 16 vCPUs (AMD EPYC).", "Our DFT code, r²SCAN+SOC single point with density of states (10 atoms, 108 k-points, 864-point k-mesh for the density of states): 45 s on 16 vCPUs (AMD EPYC).", "Together these used 38 vCPU-minutes."]}}